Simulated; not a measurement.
{"formula": "HfZrMo4", "space_group": "F-43m", "property": "optical response and colour of a metal", "method": {"name": "r²SCAN", "program": "dft", "known_error": "In our tests on 21 metals, its reflectance near 633 nm missed the measured one by 4 percentage points in the median, but by 19 to 28 in copper, TiN and AuAl₂, and in an earlier test by 38 in VN."}, "notes": ["The spectrum is that of independent particles, without local fields or spin–orbit coupling. The free electrons' damping isn't calculated, but taken as 0.1 eV. The transitions between bands are smeared by 0.1 eV, and their lifetimes, which would smooth peaks and dips, are left out.", "A reflectance is a flat surface's at normal incidence, and the colour is that of its mirror reflection in daylight. They and ε are means over polarisations. The film is free-standing and has that mean ε, and the sunlight is AM1.5G. The sphere is far smaller than the wavelength, and a value for a range is a mean over photon energy.", "The lowest plasmon is taken as the first energy at which ε₁ rises through zero with an ε₂ under 2, or under 5 if that zero is sharp. The strongest peak of energy loss can lie far higher. Over 8 eV ε₁ often grazes zero, so the plasmon can be many eV wide, and another zero could have counted. Its energy hasn't been tested against measurement."], "structure": {"cell": {"a": 7.574}, "sites": [["Hf", "4a", 0, 0, 0], ["Zr", "4c", 0.25, 0.25, 0.25], ["Mo", "16e", 0.625, 0.625, 0.625]], "relaxed_in": "r²SCAN", "starting_structure": "a calculated one from the Materials Project"}, "values": {"unscreened_plasma_energy_of_free_electrons_eV": 5.1, "lowest_plasmon_eV": 19.9, "interband_onset_eV": null, "reflectance_percent": {"450 nm": 62, "550 nm": 65, "633 nm": 64, "650 nm": 64}, "permittivity_at_633_nm": {"ε1": 1.8, "ε2": 41}, "interband_ε2": {"0.5 eV": 26, "0.75 eV": 24, "1 eV": 41, "1.25 eV": 44, "1.5 eV": 48, "2 eV": 41, "3 eV": 23, "5 eV": 12}, "colour_CIELAB": {"L*": 84, "a*": -1, "b*": 2, "C*": 2}, "sunlight_absorbed_by_an_opaque_piece_percent": 36, "daylight_through_a_10_nm_film_percent": 10, "absorption_of_a_small_sphere_in_water_um2_per_um3": {"400 to 700 nm": 8.8, "700 to 1350 nm": 2.7}, "mean_interband_ε2_from_800_to_2500_nm": 37}, "ground_state": {"method": "r²SCAN", "program": "dft", "energy_above_hull_meV_per_atom": 1, "magnetic_order": "none"}, "notes_on_the_results": {"notes": ["The mean ε₁ first rises through zero at 0.73 eV, but with an ε₂ of 31 that is too damped to count as a plasmon. The lowest zero that is sharp, or has little loss, is the plasmon at 19.90 eV.", "Up to 8 eV, the mean ε₂ of the transitions between bands has local peaks of 50 at 1.6 eV and 14 at 5.4 eV. It is already over 1 at 0.3 eV, the lowest energy that is looked at, so no onset is given. A clear window, in which it stays under 1 just above the plasmon, is looked for only where the plasmon lies under 5 eV.", "Between 0.5 and 5 eV, a small sphere of it in water absorbs with its most prominent peak at 4.56 eV, where its cross-section for each volume is 50 μm² per μm³ and ε is −2.9 + 9.8i. The sphere's plasmon needs ε₁ near −3.5 and a small ε₂."]}, "run_times": {"this_property": ["r²SCAN single point with independent-particle optics (6 atoms, 8×8×8 k-mesh, 112 bands, k·p interpolation between the k-points): 34 s on 4 vCPUs (AMD EPYC)."]}}